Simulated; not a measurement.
{"formula": "Ra(BF4)2", "space_group": "C2/m", "property": "refractive index and optical absorption", "method": {"name": "r²SCAN by independent particles, moved to HSE06's gap, without excitons, local fields, phonons or spin–orbit coupling", "program": "dft", "known_error": "In our tests on 54 crystals with direct gaps over 1.2 eV, it missed the refractive index measured below the gap by 3% on average, while Abbe numbers were about a quarter too high, and absorption near the edge was often only half the measured."}, "notes": ["The onsets rest on HSE06's gap, which is too narrow in such halides, and leave out excitons, which lower a real edge and so take back part of that error. In our tests on five, that gap lay from 1.5 eV under the measured edge of absorption to 0.3 above it.", "The remaining notes are on the crystal's structure and ground state.", "Nearly all the compounds of Ra from which the hull is built are copies of like elements' compounds, so a missing competing phase is likelier than usual.", "The gap of a halide in r²SCAN is typically 25 to 35% too narrow, by our tests."], "structure": {"cell": {"a": 12.761, "b": 5.112, "c": 4.805, "beta": 111.36}, "sites": [["Ra", "2a", 0, 0, 0], ["B", "4i", 0.3484, 0, 0.2822], ["F", "4i", 0.2321, 0, 0.1483], ["F", "4i", 0.3975, 0, 0.0603], ["F", "8j", 0.1144, 0.2748, 0.5436]], "relaxed_in": "r²SCAN", "starting_structure": "a guess, made by putting other elements into another crystal's structure, with its cell estimated from like compounds, by learned potentials and a fit to DFT's volumes"}, "values": {"refractive_index_at_long_wavelengths": 1.42, "electronic_permittivity": 2.01, "refractive_index_at_589_nm": 1.42, "birefringence_at_long_wavelengths": 0.004, "birefringence_at_589_nm": 0.004, "abbe_number": 140, "onset_of_direct_absorption_at_1_per_μm_eV": 11.06, "onset_above_band_gap_eV": 0.65, "onset_of_direct_absorption_at_10_per_μm_eV": 11.44, "direct_absorption_at_589_nm_per_μm": 0, "efficiency_of_an_ideal_solar_cell_0.5_μm_thick_by_direct_absorption_percent": 0.0}, "ground_state": {"method": "r²SCAN", "program": "dft", "energy_above_hull_meV_per_atom": 0, "magnetic_order": "none"}, "notes_on_the_results": {"notes": ["Every transition is moved up by 1.38 eV, which makes the least direct gap 10.43 eV, as in HSE06. The band gap in HSE06 is 10.41 eV, and without phonons nothing is absorbed between the two.", "The transition across r²SCAN's least direct gap, at Γ, is forbidden or nearly so: its Kane energy 2|p|²/m is under 0.01 eV. The first transition at that point whose mean Kane energy is 1 eV or more lies 0.65 eV higher.", "Direct absorption that is under 1 per μm, but can still matter in a thick piece, begins at the least direct gap of 10.43 eV.", "Some polarisation reaches 1 per μm at 10.98 eV, and at 11.09 eV all of them do, a spread of 0.11 eV. The first polarisation lies along a and the last along c, 67° apart.", "Up to 17 eV, the mean ε₂, smoothed by 0.1 eV, has a peak of 1.9 at 13.6 eV."]}, "run_times": {"this_property": ["HSE06 single point with band energies (11 atoms, 32 k-points, bands at 4 k-points): 16 s on 16 vCPUs (Intel Xeon).", "r²SCAN single point with independent-particle optics, 2 runs (11 atoms, 120 k-points): 23 s (1 k-point for the optics, 34 empty bands) and 11 min (47 empty bands, k·p interpolation between the k-points) on 4 vCPUs (Intel Xeon).", "Together these used 49 vCPU-minutes."]}}